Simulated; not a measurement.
{"formula": "C8H16Au2N8Pt", "space_group": "P-1", "property": "relaxed structure and formation energy", "method": {"name": "r²SCAN+rVV10", "program": "dft", "known_error": "On molecular and organic crystals with hydrogen in our tests, none with a Hubbard U, it put 14 formation energies 0.1 eV per atom below their measured enthalpies, and made volumes 5% too small, on average. Its competing phases and elements may have used any of our builds. Put on one zero, their energies agreed within 0.13 meV per atom in nine of ten, but about one magnetic run in fifty ended in another state."}, "notes": ["The values with spin–orbit coupling rest on a further run, with no atom moved. All the others leave it out.", "The hull is built from a list of measured and predicted phases of these elements, in the same method. Most of those were relaxed by a learned potential and then loosely by DFT, which in a few left the potential's cell as it was.", "In our tests the cohesive energies of 22 transition metals missed by 0.4 eV per atom on average, and a compound carries its elements' errors in proportion.", "The formation energy leaves out zero-point energy, which matters with so much hydrogen, and in our tests those of compounds rich in N–H bonds lay 0.06 to 0.19 eV per atom below their measured enthalpies.", "The cohesive energy is relative to free atoms, and not to free molecules.", "An organic compound can lie far above the hull and still keep, since its bonds change only over high barriers.", "The groups are judged by their atoms' distances, and leave out bonds to metals.", "A label such as Au1 counts that element's sites, in the structure's order.", "Our list of phases has no other structure of this formula, so none was compared.", "With spin–orbit coupling a gap in r²SCAN+rVV10 is usually too narrow, so it needn't be nearer the real one than the gap without."], "caution": "Some of these results are doubtful; see the notes after them.", "structure": {"cell": {"a": 6.246, "b": 6.871, "c": 8.928, "alpha": 87.69, "beta": 78.49, "gamma": 74.81}, "sites": [["Pt", "1a", 0, 0, 0], ["Au", "1d", 0.5, 0, 0], ["Au", "1h", 0.5, 0.5, 0.5], ["C", "2i", 0.0435, 0.8165, 0.2964], ["C", "2i", 0.1545, 0.9998, 0.6725], ["C", "2i", 0.3367, 0.3523, 0.3975], ["C", "2i", 0.403, 0.2781, 0.9279], ["N", "2i", 0.0674, 0.7497, 0.136], ["N", "2i", 0.1113, 0.8518, 0.7926], ["N", "2i", 0.2384, 0.2688, 0.336], ["N", "2i", 0.3369, 0.4402, 0.8836], ["H", "2i", -0.0136, 0.793, 0.768], ["H", "2i", 0.0208, 0.6956, 0.3756], ["H", "2i", 0.0463, 0.3322, 0.8683], ["H", "2i", 0.1738, 0.936, 0.559], ["H", "2i", 0.1998, 0.8553, 0.3045], ["H", "2i", 0.2238, 0.6558, 0.0983], ["H", "2i", 0.2494, 0.7328, 0.793], ["H", "2i", 0.3122, 0.0364, 0.6797]], "relaxed_in": "r²SCAN+rVV10", "before_relaxation": {"source": "a measured one from the Crystallography Open Database", "space_group": "P-1", "cell": {"a": 6.36, "b": 6.96, "c": 9.033, "alpha": 88.31, "beta": 79.58, "gamma": 74.31}, "sites": [["Pt", "1a", 0, 0, 0], ["Au", "1d", 0.5, 0, 0], ["Au", "1h", 0.5, 0.5, 0.5], ["C", "2i", 0.0438, 0.8209, 0.2934], ["C", "2i", 0.1493, 0.9943, 0.6779], ["C", "2i", 0.3342, 0.3525, 0.4012], ["C", "2i", 0.4023, 0.2774, 0.928], ["N", "2i", 0.067, 0.7547, 0.1347], ["N", "2i", 0.1073, 0.849, 0.7974], ["N", "2i", 0.2358, 0.2718, 0.3411], ["N", "2i", 0.3354, 0.4365, 0.8871], ["H", "2i", 0.0013, 0.7913, 0.777], ["H", "2i", 0.0159, 0.7145, 0.3632], ["H", "2i", 0.0299, 0.3207, 0.8709], ["H", "2i", 0.1609, 0.9362, 0.5771], ["H", "2i", 0.1816, 0.8512, 0.3094], ["H", "2i", 0.2091, 0.6767, 0.1017], ["H", "2i", 0.2357, 0.7497, 0.8003], ["H", "2i", 0.2898, 0.0277, 0.6824]]}}, "values": {"formation_energy_eV_per_atom": -0.059, "energy_above_hull_meV_per_atom": 173, "cohesive_energy_eV_per_atom": 4.38, "band_gap_eV": 1.98, "gap_is_direct": false, "least_direct_gap_eV": 2.0, "density_g_per_cm3": 3.73, "volume_Å3_per_atom": 10.35, "magnetic_order": "none", "formation_energy_with_spin_orbit_eV_per_atom": -0.057, "band_gap_with_spin_orbit_eV": 1.79, "least_direct_gap_with_spin_orbit_eV": 1.82, "covalent_groups_of_non_metals_per_formula_unit": {"C2H8N2": 2, "CN": 4}, "dimensions_of_bonding": 0, "is_polar": false, "nearest_neighbours_Å": {"N–H": 1.02, "C–H": 1.09, "C–N": 1.16, "Au–C": 1.97, "Pt–N": 2.05}, "neighbours": {"Pt": "4 N (2 at 2.05 and 2 at 2.07 Å) [PtN₄ square, angles 83 to 97°]", "Au1 and Au2": "2 C at 1.97 Å (180° apart)", "C1 and C2": "2 H at 1.09 Å (108 to 109° apart), 1 N at 1.48 to 1.49 Å and 1 C at 1.51 Å (N–C–C 107 to 108°)", "C3 and C4": "1 N at 1.16 Å and 1 Au at 1.97 Å (N–C–Au 177 to 179°)", "N1 and N2": "2 H at 1.02 to 1.03 Å (106 to 107° apart), 1 C at 1.48 to 1.49 Å and 1 Pt at 2.05 to 2.07 Å (C–N–Pt 109°)", "N3 and N4": "1 C at 1.16 Å", "H1": "1 N at 1.03 Å, facing 1 N at 1.97 Å (N–H···N 162°)", "H2, H4, H5 and H8": "1 C at 1.09 Å", "H3 and H7": "1 N at 1.02 Å, facing 1 N at 2.11 to 2.16 Å (N–H···N 140 to 167°)", "H6": "1 N at 1.02 Å, facing 1 N at 2.35 Å (N–H···N 127°)"}, "shortest_distances_of_other_pairs_Å": {"Pt–Au": 3.12}, "lowest_mixture_of_other_formulas": [{"formula": "NH3", "space_group": "P2_13", "share_of_atoms": 0.457, "formation_energy_eV_per_atom": -0.365, "structure_is_from": "the Materials Project"}, {"formula": "C3H6N6", "space_group": "P2_1/c", "share_of_atoms": 0.286, "formation_energy_eV_per_atom": -0.23}, {"formula": "C", "share_of_atoms": 0.171}, {"formula": "Au", "share_of_atoms": 0.057}, {"formula": "Pt", "share_of_atoms": 0.029}], "energy_above_that_mixture_meV_per_atom": 173}, "measured": ["Measured at 90 K: a = 6.360 Å, b = 6.960 Å, c = 9.033 Å, α = 88.31°, β = 79.58° and γ = 74.31° (Inorganic Chemistry, 2005; COD 1100710). The relaxed volume is 4.3% smaller. In the measured cell, the relaxed fractional coordinates put every atom but H within 0.07 Å of its measured place, and every H within 0.17 Å. A measured place of H is often rough, above all where it was found with X-rays, which hardly see H and put it too near the atom that it is bonded to.", "Measured: volume 10.82 Å³/atom (90 K, diffraction)."], "notes_on_the_results": {"notes": ["DFT reaches this structure both by itself and after a learned potential has taken the relaxation's first steps. No distortion of lower symmetry was looked for, except any that an order of spins or orbitals brings, so the crystal may be unstable against one.", "The strongest bonds, judged by their lengths, form separate PtC₄N₄H₁₆ and AuC₂N₂ groups, and the shortest contact between those is N–H at 1.97 Å. Between atoms other than H it is N–N at 2.97 Å.", "The formation energy is relative to fcc Pt, fcc Au, graphite, N₂ molecules and H₂ molecules.", "No moments survive from a start with parallel spins.", "The band gap is indirect, from the zone-boundary point k = (0, 0.5, −0.5) to Γ. The least direct gap lies at Γ. Here k is in the reciprocal axes of the conventional cell.", "In our tests on crystals of molecules, so narrow a gap in r²SCAN+rVV10 was typically 25 to 40% narrower than HSE06's."]}, "run_times": {"relaxation_and_ground_state": ["The learned potential PET-MAD, first guess at the structure, which DFT may not use (35 atoms): 33 s on 4 vCPUs (AMD EPYC).", "r²SCAN+rVV10 single point, 3 runs (35 atoms): from 6 s (18 k-points) to 14 s (32 k-points, spin-polarised) on 16 vCPUs (Intel Xeon), summing to 27 s.", "r²SCAN+rVV10 relaxation, 4 runs (35 atoms): from 8 s (18 k-points, 6 steps) to 33 s (120 k-points, 5 steps) on 16 vCPUs, summing to 68 s.", "r²SCAN+rVV10 single point with band energies, 2 runs (35 atoms, 32 k-points): 18 s (bands at 131 k-points) and 18 s (bands at 29 k-points) on 16 vCPUs (Intel Xeon).", "r²SCAN+rVV10+SOC single point with band energies, 2 runs (35 atoms, 18 k-points): 14 s (bands at 13 k-points) and 23 s (with a search for the band edges over many further k-points) on 16 vCPUs (Intel Xeon).", "Together these used 47 vCPU-minutes."]}}